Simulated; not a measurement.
{"formula": "NaPbBiBr6", "space_group": "P-31c", "property": "Bader charges", "method": {"name": "r²SCAN+rVV10, with Bader's analysis of the density", "program": "our DFT code", "known_error": "In our tests on over 100 crystals, our DFT code's and VASP's mean charges of an element differed by 0.01 e in the median, and by about 0.3 e at most, in perchlorates, where our DFT code's match a calculation with all the electrons."}, "notes": ["A Bader charge is not an oxidation state: in a salt it's usually smaller, and in an alloy it also counts how the atoms share the space.", "Our own script averages the atoms' charges, and gives any maximum of the density on a bond between two like atoms of a non-metal or metalloid to those atoms.", "The values leave out spin–orbit coupling.", "The remaining notes are on the crystal's structure and ground state.", "Without spin–orbit coupling, the gap in r²SCAN+rVV10 of a compound of Pb, Bi or Po can be far wider than the real one, as it is in PbTe and Bi₂Te₃.", "With spin–orbit coupling a gap in r²SCAN+rVV10 is usually too narrow, so it needn't be nearer the real one than the gap without."], "structure": {"cell": {"a": 7.385, "c": 12.868}, "sites": [["Na", "2b", 0, 0, 0], ["Pb", "2c", "1/3", "2/3", 0.25], ["Bi", "2d", "2/3", "1/3", 0.25], ["Br", "12i", 0.0162, 0.3507, 0.6205]], "relaxed_in": "r²SCAN+rVV10", "starting_structure": "a calculated one from the Alexandria database"}, "values": {"mean_charges_e": {"Na": 0.88, "Pb": 1.21, "Bi": 1.54, "Br": -0.61}, "mean_basin_volumes_Å3": {"Na": 10.0, "Pb": 25.2, "Bi": 21.9, "Br": 40.6}}, "ground_state": {"method": "r²SCAN+rVV10", "program": "our DFT code", "energy_above_hull_meV_per_atom": 27, "magnetic_order": "none"}, "run_times": {"this_property": ["Our DFT code, r²SCAN+rVV10 single point with Bader charges (18 atoms, 75 k-points): 17 s on 16 vCPUs (Intel Xeon)."]}}